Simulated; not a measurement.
{"film": "amorphous Ga–Zn oxide (Ga:Zn = 1:5)", "defect": "an oxygen vacancy", "method": "Plane-wave PAW DFT in VASP 6.6.1, with the potentials In_d, Ga_d_GW, Zn, O and H, at 450 eV, in a periodic amorphous cell of about 72 metal atoms, made self-consistent at the one k-point (¼, ¼, ¼). Each run begins with a rough one in PBEsol, which in a charged cell gives a BRMIX warning, as it starts from neutral atoms. Every run is a single point at a structure that r²SCAN relaxed in our DFT code, in a cell that a learned potential had quenched. A defect's structure is a minimum from a search about one site. It needn't be the lowest there, nor its charge the stable one. The cell has one defect for about 100 O, and a uniform background cancels any charge. Its O are matched to the perfect film's by the least movement, which also names any vacant site, and a distance from the defect is from the nearest of that site and its H. The O K edge is the absorption of X-rays by one O's 1s electron, in the dipole approximation, as the mean of three polarisations. The cell is made self-consistent, without spin, with a whole 1s electron or half of one taken from that O and from the cell, in the meta-GGA r²SCAN or LAK. With that density held, the empty levels are found at four special k-points. A line's energy is its level, plus the cost in total energy of the whole hole in the same functional, plus one constant for each method, which puts crystalline ZnO's highest peak at 537.6 eV, the median of seven published spectra, which span 1.1 eV. Lines are Gaussians, 1 eV wide at half height, and there are no vibrations or excitations of a second electron. Everything is for 528 to 548 eV. The edge is where the cross-section first reaches 0.25 Mb, the mean energy is weighted by it, and a peak is a maximum that stands out by 3% of the highest. An initial-state shift is the depth of r²SCAN's 1s level with no hole, less the mean in the perfect cell. For that, the levels of the half of the atoms that lie furthest from the defect are aligned with the perfect cell's. The O is the hydroxyl's, or at a vacancy the one within 4 Å whose level the vacancy changes most, up or down. It's compared with the O at the same site of the perfect film. A film's spectrum would be the mean over all its O. In, Ga and Zn count as bonded to O within 2.65, 2.35 and 2.5 Å, and to H within 2.45, 2.2 and 2.25, and H to O within 1.3.", "film's_making": "The film is modelled by 7 cubic, periodic and stoichiometric cells of 150 atoms, with no surface and no hydrogen of their own. A learned potential cooled each from a melt, at 30 K/ps from 1,900 to 700 K, at no pressure. Most compositions were cooled more slowly, but those like this one then tend to crystallise. 1 more of this film's cells was dropped for beginning to crystallise. r²SCAN relaxed the cells to zero pressure, though a cube keeps a shear stress of about 1 GPa, and aged them: it put a vacancy (neutral, and +2) or a proton at each O, or a hydride beside each metal atom, relaxed, undid that and relaxed again, and kept any form that was over 0.04 eV lower with no O–O or metal–metal bond. A wider search can still find lower ones. A sputtered or ALD film isn't made so, and its structure may differ.", "known_errors": "At three sites in r²SCAN with a whole hole, a 3×3×3 mesh in place of the four k-points changed the cross-section by 1% on average, and moved the edge and peaks by at most 0.1 eV, though a faint peak can come or go. No larger cell was tried, and no second code has repeated a spectrum.", "lab_check": "Six measured peaks of crystalline β-Ga₂O₃, In₂O₃ and Mg(OH)₂ were compared with our nearest ones. On the scale that we had fixed beforehand, from the highest peaks of ZnO and MgO, r²SCAN's with a whole hole were 1.0 eV off on average, or 30% of the peaks' spacing, which misses our bar of 15%. That matched different peaks of MgO, so after seeing the spectra we set the scale here on ZnO alone. On it the miss is 0.5 eV (15%) with a whole hole in either functional, which is no fresh test. Half a hole does as well on the oxides, but gives no separate first peak in the hydroxide. The heights weren't checked, and we found no measured spectrum of a film like these or of a defect.", "series": "O K edges: oxygen vacancies in amorphous Ga–Zn oxide (Ga:Zn = 1:5)", "cell": {"name": "cell 7, site 124", "atoms_with_no_defect": "Ga12 Zn60 O78", "side_Å": 12.29, "film's_density_g/cm³": 5.27}, "charge": "0", "metals_about_the_vacant_site_in_the_perfect_film": "Zn4", "atoms_within_4_Å_of_the_defect_or_described_below,_by_their_numbers_in_this_cell,_xyz_in_Å": "the vacant site: 0.00 0.00 0.00; Zn 43: -1.27 -0.87 0.02; Zn 36: -0.24 0.72 1.55; Zn 31: -0.99 1.19 -1.78; O 108: 0.51 2.25 -1.36; O 116: -0.64 -2.39 -1.30; O 137: -2.62 0.20 -1.14; Zn 59: 2.72 -1.00 -0.39; Zn 40: 0.54 -1.31 -2.65; O 131: 2.15 -0.20 -2.20; O 82: -0.57 2.74 1.29; O 89: 1.20 0.60 2.94; O 110: -2.40 -1.91 1.36; O 143: -0.92 -0.08 -3.28; O 81: 2.09 -2.68 -0.94; O 80: -1.97 0.81 2.84; Ga 7: 0.57 -3.50 -0.39; Zn 65: 2.14 1.83 -2.23; Ga 11: 0.16 3.60 -0.20; O 87: 3.56 0.33 0.56; Zn 20: 2.99 0.84 2.31; Zn 45: -2.61 2.30 1.75", "about_this_form": ["In r²SCAN this form's highest filled level lies 0.3 to 0.7 eV under the conduction edge. ", "The film doesn't go back once this defect is undone, so its changes include a lasting rearrangement."], "O": "atom 110", "is": "the most changed O within 4 Å", "neighbours_(and_how_many_O_each_metal_has)": "Ga at 1.85 Å (4 O), Zn at 1.97 Å (4 O), Zn at 2.01 Å (4 O), Zn at 2.03 Å (3 O)", "from_the_defect_Å": 3.35, "in_the_perfect_film": "Ga at 1.88 Å (4 O), Zn at 1.94 Å (4 O), Zn at 2.00 Å (4 O), Zn at 2.01 Å (4 O)", "moved_from_there_Å": 0.07, "initial-state_shift_in_r²SCAN_eV": 0.22, "of_which_the_change_from_the_perfect_film_eV": -0.29, "absorption_in_the_perfect_film": {"cross-section_in_Mb_at_every_0.5_eV_from_528_eV": {"r²SCAN, whole hole": "0.00 0.00 0.00 0.00 0.00 0.00 0.00 0.01 0.05 0.13 0.27 0.47 0.66 0.81 0.95 1.07 1.20 1.38 1.35 1.19 1.10 1.05 0.91 0.67 0.49 0.38 0.31 0.29 0.31 0.32 0.30 0.28 0.31 0.33 0.33 0.32 0.32 0.33 0.33 0.36 0.37", "r²SCAN, half a hole": "0.00 0.00 0.00 0.00 0.00 0.00 0.01 0.04 0.09 0.18 0.29 0.41 0.51 0.63 0.75 0.87 1.12 1.35 1.40 1.45 1.50 1.52 1.33 1.02 0.75 0.55 0.46 0.46 0.45 0.40 0.36 0.37 0.40 0.39 0.38 0.38 0.37 0.38 0.40 0.42 0.39", "LAK, whole hole": "0.00 0.00 0.00 0.00 0.00 0.00 0.00 0.02 0.06 0.15 0.29 0.47 0.63 0.78 0.93 1.08 1.22 1.35 1.28 1.12 1.02 0.98 0.87 0.66 0.50 0.38 0.30 0.28 0.30 0.31 0.29 0.28 0.31 0.32 0.31 0.30 0.30 0.31 0.32 0.34 0.36"}, "peaks_in_eV_(and_Mb)": {"r²SCAN, whole hole": "536.7 (1.40)", "r²SCAN, half a hole": "538.3 (1.53)", "LAK, whole hole": "536.6 (1.35)"}, "edge_eV": {"r²SCAN, whole hole": 532.94, "r²SCAN, half a hole": 532.82, "LAK, whole hole": 532.87}, "mean_energy_eV": {"r²SCAN, whole hole": 538.67, "r²SCAN, half a hole": 539.07, "LAK, whole hole": 538.62}}, "absorption_with_the_defect": {"cross-section_in_Mb_at_every_0.5_eV_from_528_eV": {"r²SCAN, whole hole": "0.00 0.00 0.00 0.00 0.00 0.00 0.02 0.07 0.13 0.21 0.32 0.41 0.55 0.83 1.00 1.03 1.16 1.19 1.08 1.09 1.18 1.17 0.94 0.68 0.54 0.43 0.38 0.37 0.36 0.32 0.31 0.30 0.30 0.30 0.30 0.31 0.32 0.33 0.31 0.31 0.33", "r²SCAN, half a hole": "0.00 0.00 0.00 0.00 0.01 0.03 0.07 0.11 0.16 0.23 0.30 0.39 0.55 0.70 0.78 0.92 1.08 1.14 1.21 1.32 1.48 1.54 1.33 1.01 0.77 0.64 0.58 0.53 0.47 0.43 0.40 0.38 0.37 0.36 0.37 0.39 0.39 0.36 0.36 0.37 0.36", "LAK, whole hole": "0.00 0.00 0.00 0.00 0.00 0.01 0.03 0.08 0.14 0.22 0.31 0.39 0.55 0.83 0.97 1.02 1.16 1.14 1.03 1.04 1.11 1.11 0.91 0.68 0.53 0.42 0.37 0.36 0.34 0.31 0.30 0.29 0.29 0.29 0.29 0.30 0.31 0.31 0.30 0.31 0.32"}, "peaks_in_eV_(and_Mb)": {"r²SCAN, whole hole": "536.3 (1.21), 538.2 (1.20)", "r²SCAN, half a hole": "538.3 (1.55)", "LAK, whole hole": "536.2 (1.18), 538.2 (1.13)"}, "edge_eV": {"r²SCAN, whole hole": 532.68, "r²SCAN, half a hole": 532.63, "LAK, whole hole": 532.68}, "mean_energy_eV": {"r²SCAN, whole hole": 538.63, "r²SCAN, half a hole": 538.97, "LAK, whole hole": 538.6}}, "change_from_the_perfect_film_eV": {"edge": {"r²SCAN, whole hole": -0.25, "r²SCAN, half a hole": -0.18, "LAK, whole hole": -0.2}, "mean energy": {"r²SCAN, whole hole": -0.03, "r²SCAN, half a hole": -0.1, "LAK, whole hole": -0.02}}, "run_times": ["r²SCAN ground state, with core levels and field gradients, in VASP, 2 runs (149 to 150 atoms): 432 to 501 s each on 16 vCPUs (Intel Xeon).", "r²SCAN single point with a core hole, and its absorption at that density, in VASP, 2 runs (149 to 150 atoms): 895 to 2,144 s each on 16 vCPUs (AMD EPYC).", "r²SCAN single point with half a core hole, and its absorption at that density, in VASP, 2 runs (149 to 150 atoms): 956 to 1,262 s each on 16 vCPUs (Intel Xeon).", "LAK single point with a core hole, and its absorption at that density, in VASP, 2 runs (149 to 150 atoms): 1,161 to 1,330 s each on 16 vCPUs (AMD EPYC, Intel Xeon).", "LAK ground state, with core levels and field gradients, in VASP, 2 runs (149 to 150 atoms): 317 to 666 s each on 16 vCPUs (AMD EPYC)."]}